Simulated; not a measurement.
{"film": "amorphous In–Ga–Zn oxide (In:Ga:Zn = 4:2:3)", "defect": "one added H", "method": "Plane-wave PAW DFT in VASP 6.6.1, with the potentials In_d, Ga_d_GW, Zn, O and H, at 450 eV, in a periodic amorphous cell of about 72 metal atoms, made self-consistent at the one k-point (¼, ¼, ¼). Each run begins with a rough one in PBEsol, which in a charged cell gives a BRMIX warning, as it starts from neutral atoms. Every run is a single point at a structure that r²SCAN relaxed in our DFT code, in a cell that a learned potential had quenched. A defect's structure is a minimum from a search about one site. It needn't be the lowest there, nor its charge the stable one. The cell has one defect for about 100 O, and a uniform background cancels any charge. Its O are matched to the perfect film's by the least movement, which also names any vacant site, and a distance from the defect is from the nearest of that site and its H. r²SCAN and LAK are meta-GGAs, and HSE06 is a screened hybrid. A shift is a core electron's binding energy, as XPS sees it, less its element's mean in the perfect cell. An initial-state shift has no hole, and is that of the depth of r²SCAN's 1s level, for the metals too. A shift with the hole comes from the cost in total energy of taking an electron from one atom's O 1s, In 3d, Ga 2p or Zn 2p shell and out of the cell, while the valence electrons relax, without spin, and the atoms and the other core electrons are held. That cost less the 1s level's depth is set against its mean over eight O, or two atoms of that metal, drawn at random from the perfect cell, and the difference is added to the initial-state shift. A defect's cell is aligned with the perfect one on the levels of the half of the atoms that lie furthest from the defect. The atoms described are any hydroxyl's O, the nearest metal to any H on metal and, where electrons are trapped, the nearby metal or pair of metals whose spheres gain most s electrons in r²SCAN. Beside an H, those must also match the metals that hold the electrons in our DFT code. If that leaves no O or no metal, the most changed one is added, which is that within 4 Å whose 1s level the defect moves most, up or down. In, Ga and Zn count as bonded to O within 2.65, 2.35 and 2.5 Å, and to H within 2.45, 2.2 and 2.25, and H to O within 1.3.", "film's_making": "The film is modelled by 6 cubic, periodic and stoichiometric cells of 168 atoms, with no surface and no hydrogen of their own. A learned potential cooled each from a melt, at 10 K/ps from 1,900 to 700 K, at no pressure. 2 more of this film's cells were dropped for beginning to crystallise. r²SCAN relaxed the cells to zero pressure, though a cube keeps a shear stress of about 1 GPa, and aged them: it put a vacancy (neutral, and +2) or a proton at each O, or a hydride beside each metal atom, relaxed, undid that and relaxed again, and kept any form that was over 0.04 eV lower with no O–O or metal–metal bond. A wider search can still find lower ones. A sputtered or ALD film isn't made so, and its structure may differ.", "known_errors": "An initial-state shift can have the wrong sign beside a defect: in our first 450 or so defects, r²SCAN's hole added 0.4 to 1.0 eV at a hydroxyl, and took 0.3 to 1.0 eV from a metal with trapped electrons, 0.2 ± 0.1 from a hydride's metal and 0.1 ± 0.2 from an O beside a vacancy. Beside a charged defect that was alone, with no free carriers, the shifts would be roughly 0.2 eV higher for each positive charge and lower for each negative one, which can be 100% of them, and that isn't added. The few drawn atoms leave the zero of the shifts with a hole unsure by about 0.04 eV, or 8% of a shift of 0.5 eV. In five defects' cells, a cutoff of 600 eV or four k-points moved r²SCAN's shifts by at most 0.01 eV, or 2% of their mean size. Between gases, such shifts were within about 5% of those of PySCF with all electrons, though each metal had only two or three gases. No larger cell was tried, and no second code has repeated a film.", "lab_check": "Against hydroxyls' measured O 1s shifts in eight crystalline hydroxides and oxyhydroxides, r²SCAN's were 14% (0.16 eV) off on average, mostly too small, which passes our bar of 25%. LAK's and HSE06's were 12% off. In amorphous InGaZnO₄, ZnGa₂O₄ and ZnAl₂O₄, seven separations of O 1s from a metal's line, less the same in that metal's own oxide, were 92% (0.23 eV) off in r²SCAN, which misses that bar, though the sources themselves scatter by 0.1 to 0.3 eV. The shifts of metal–metal bonds in GaSe and InSe had the right sign and were 33% too small, but are too few for a test. No shift at a vacancy or a hydride was checked.", "series": "XPS shifts: added H atoms in amorphous In–Ga–Zn oxide (In:Ga:Zn = 4:2:3)", "cell": {"name": "cell 6, site 136", "atoms_with_no_defect": "In32 Ga16 Zn24 O96", "side_Å": 13.03, "film's_density_g/cm³": 6.04}, "charge": "+1", "hydrogen_is": "a hydroxyl", "atoms_within_4_Å_of_the_defect_or_described_below,_by_their_numbers_in_this_cell,_xyz_in_Å": "H 168: 0.00 0.00 0.00; O 141: 0.59 -0.79 -0.01; O 100: -1.51 1.24 -0.15; Zn 59: 2.47 -0.32 0.38; In 0: -0.60 -2.41 0.79; In 31: -2.16 0.06 -1.86; O 106: -0.62 -1.19 -2.65; O 163: -1.82 -1.19 2.06; O 98: 2.52 0.24 -1.68; In 28: 1.37 -1.43 -2.39; Ga 36: -2.50 1.53 1.38; Ga 34: -0.37 -0.86 3.19; O 72: 0.75 0.60 3.22; Zn 57: -1.24 2.93 -1.31; O 136: -1.95 -2.78 -0.73; O 139: 0.62 -2.29 2.54; O 140: 3.23 0.88 1.76; In 15: 2.24 2.30 -2.09; O 151: -1.80 1.66 3.10; O 122: 2.54 -2.75 -1.34", "atoms": [{"line": "O 1s of atom 141", "is": "a hydroxyl's O", "neighbours_(and_how_many_O_each_metal_has)": "Zn at 1.98 Å (4 O), In at 2.17 Å (5 O), In at 2.58 Å (5 O); H at 0.982 Å", "from_the_defect_Å": 0.98, "in_the_perfect_film": "Zn at 1.87 Å (4 O), In at 2.04 Å (5 O), In at 2.12 Å (5 O)", "moved_from_there_Å": 0.58, "initial-state_shift_in_r²SCAN_eV": 1.19, "of_which_the_change_from_the_perfect_film_eV": 1.54, "shift_with_the_hole_eV": {"r²SCAN": 1.86, "LAK": 1.99, "HSE06": 1.9}}, {"line": "In 3d of atom 0", "is": "the most changed metal within 4 Å", "neighbours": "O at 2.06, 2.12, 2.14, 2.14 and 2.17 Å; nearest metal Ga at 2.87 Å", "from_the_defect_Å": 2.61, "in_the_perfect_film": "O at 2.04, 2.06, 2.15, 2.17 and 2.17 Å; nearest metal Ga at 2.87 Å", "moved_from_there_Å": 0.09, "initial-state_shift_in_r²SCAN_eV": 0.31, "of_which_the_change_from_the_perfect_film_eV": 0.51, "shift_with_the_hole_eV": {"r²SCAN": 0.39, "LAK": 0.38, "HSE06": 0.42}}], "other_atoms_within_4_Å": {"columns": "the atom (and its neighbours), its distance from the defect in Å, its initial-state shift in r²SCAN, and the change in that from the perfect film, in eV", "rows": ["O 100 (InGaZn) 1.96 0.68 0.32", "Zn 59 (4 O) 2.52 0.69 0.17", "In 31 (5 O) 2.85 0.35 0.10", "O 106 (In3) 2.97 0.25 0.30", "O 163 (In2Ga) 3.00 0.14 0.08", "O 98 (In3Zn) 3.04 0.76 0.43", "In 28 (5 O) 3.10 0.67 0.49", "Ga 36 (4 O) 3.24 0.21 0.11", "Ga 34 (4 O) 3.33 0.25 0.08", "O 72 (InGa2) 3.36 0.29 -0.03", "Zn 57 (4 O) 3.44 0.38 0.10", "O 136 (InGaZn) 3.47 0.39 0.22", "O 139 (In2Ga) 3.48 -0.05 0.15", "O 140 (In3Zn) 3.78 0.44 -0.07", "In 15 (5 O) 3.83 0.39 0.08", "O 151 (Ga3Zn) 3.95 0.21 -0.02", "O 122 (In2Ga, was In2GaZn) 3.98 0.18 -0.01"]}, "initial-state_shifts_in_r²SCAN_of_the_cell's_95_O_other_than_a_hydroxyl's": {"mean_change_from_the_perfect_film_of_the_10_within_4_Å_eV": 0.14, "greatest_eV": {"here": 0.79, "at_the_same_sites_in_the_perfect_film": 0.78}, "number_over_+0.8_eV": {"here": 0, "at_the_same_sites_in_the_perfect_film": 0}}, "rough_addition_to_the_shifts_beside_the_defect_if_it_were_alone,_with_no_background_or_free_carriers,_as_a_point_charge_in_the_film's_calculated_static_permittivity_eV": 0.2, "mean_seconds_for_one_hole_on_16_vCPUs,_with_the_last_two_starting_from_r²SCAN's_orbitals": {"the start in PBEsol": 280, "r²SCAN": 456, "LAK": 588, "HSE06": 2800}, "run_times": ["r²SCAN ground state, with core levels and field gradients, in VASP, 2 runs (168 to 169 atoms): 496 to 647 s each on 16 vCPUs (AMD EPYC).", "single points with a core hole in r²SCAN, then LAK, then HSE06, in VASP, 2 runs (169 atoms): 3,871 to 4,381 s each on 16 vCPUs (AMD EPYC, Intel Xeon).", "LAK ground state, with core levels and field gradients, in VASP (169 atoms): 815 s on 16 vCPUs (AMD EPYC).", "HSE06 ground state, with core levels and field gradients, in VASP (169 atoms): 3,812 s on 16 vCPUs (AMD EPYC)."]}